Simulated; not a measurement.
{"fragment": "H", "formula": "H", "covered_by": "F*, 21 in the cell, or 15.4 a nm²", "face": "C54-TiSi₂(111)", "about": "Part of a network of reactions for the thermal atomic layer deposition of TiSi2 on itself. The slab was cut from the crystal at rev-vdW-DF2's lattice (a = 4.805, b = 8.267, c = 8.541 Å), and is 6.9 Å thick, with its lowest 42% of atoms held and Si outermost. In rev-vdW-DF2 it had the lowest surface energy of 26 endings of 9 low-index faces that aren't polar, each in its smallest cell, at chemical potentials midway between those of the film's equilibria with its two neighbouring solids. In rev-vdW-DF2's tests of this slab with Cl, CO and an adatom, a finer k-mesh than the energies' moved an energy of adsorption by up to 0.01 eV (1.1%), a wider cell (where the site was the same) by 0.006 eV (0.5%), and more held layers by 0.04 eV (3.5%), where the percentages are of those energies' mean size. The film is taken to be this form of the crystal, though it may grow in another, or be amorphous.", "method": "Plane-wave PAW DFT in our DFT code. rev-vdW-DF2 made the structures and vibrations, from starts that learned potentials proposed, and r²SCAN+rVV10, optB88-vdW and RPBE are single points on those structures. optB88-vdW is close kin to rev-vdW-DF2, so their agreement shows little. RPBE has no dispersion, so it binds large fragments too weakly, to the slab and to each other. A star marks what is adsorbed. Energies are electronic, with no zero-point energy unless they say so. PET-MAD ran with D3 dispersion. The slab is Ti24Si48, with its lowest 30 atoms held, in a cell of 1.36 nm² by 22.5 Å, with a dipole correction. Its k-mesh is 2×2 shifted for structures and 3×3 for energies, which are extrapolated from a Gaussian smearing of 0.2 eV. Each energy had a search for lower electronic states. rev-vdW-DF2's also tested for a magnet, and the other methods have spin only where it found one. In a bond or a structure the slab's atoms are marked (s) and the layer's (l), and z is from the slab's highest atom under the layer alone. Atoms count as bonded within 1.22 times the sum of their covalent radii plus 0.1 Å, and hollows of different stacking aren't told apart. Wavenumbers are with the slab held still, so by the reduced mass the stretch of a bond to one of its atoms is too low, by up to about half where that atom is much the lighter. The layer is held still too, so the stretch of a heavy atom's bond to one of its light atoms can be several times too low. The layer's copies are spectators, and whatever the equation names is added to them. Every structure has that same count, which stay whole on the slab but are arranged anew, and its energy is taken against the layer alone, as its own search arranged it, which needn't be the lowest way. What is added can squeeze the spectators into the rest of a small cell, which can cost more than on a wide face at this coverage. Only a metal atom that is added, bare or in a complex, may bond to spectators, and not if one of its ligands is their like. Any other bond to one counts as another species, and so as another step. Whether such a layer would form, or last at a process's temperature, isn't tested here.", "the_layer_alone_in_rev-vdW-DF2": {"copies_by_their_bonds": {"F to 1 Si and 1 Ti": 11, "F to 1 Si": 9, "F to 2 Ti": 1}, "it_rebuilds_the_face": "It moves atoms of the slab by up to about 1.7 Å."}, "known_errors": ["Against 9 binding energies of H, O and small molecules on Ru, Rh and Ir, derived from measurements, the mean absolute error was 0.33 eV (29% of the mean size) in rev-vdW-DF2, 0.49 (43%) in r²SCAN+rVV10, 0.33 (29%) in optB88-vdW and 0.29 (25%) in RPBE. In rev-vdW-DF2, all of them were too strong. RPBE's error is mostly that of NH₃ and two alkanes, which it binds too weakly or not at all. In rev-vdW-DF2, 7 differences between them of over 0.2 eV (0.61 on average) were 25% off, and 100% had the right sign. So rev-vdW-DF2 missed our pass mark (0.2 eV and 25%, with differences under 50% off and 85% right in sign). Trends between faces are barely tested. No measured case had a halogen, a precursor or a large ligand, or was on Mo or a compound.", "That check is of clean faces. Among spectators only two values were checked, water's binding among O on Ru and CO's barrier to burning among O on Rh (with 0.44 of a layer, against the measured 0.5), and the mean absolute error was 0.18 eV (20% of the mean size) in rev-vdW-DF2, 0.33 (37%) in r²SCAN+rVV10, 0.18 (21%) in optB88-vdW and 0.27 (30%) in RPBE. These are too few for a pass.", "A lower arrangement may exist. A fragment that is no step's reactant has seldom had such a start.", "Of 161 random states and tops on covered faces, a search twice as long from another seed found one lower by over 0.1 eV for 29 (18%), by 1.12 eV at most, and only a higher one for 25. It found one for 1 of the 2 that had none.", "In 14 random cases with no spin in the narrower cells, VASP's r²SCAN+rVV10 gave the saddles' heights over their two ends within 0.008 eV of this program's on average (1.0% of their mean size), and 0.04 eV at worst."], "search": "The learned potential PET-MAD relaxed 124 starts, and then 64 changes to the lowest. Some were set aside, as one of the slab's atoms left its site (10 starts); a spectator rose out of contact with the slab (1 start). Another learned potential relaxed the lowest again. DFT relaxed 5 of the proposed structures.", "reaction": "0.5 H2(g) → H*", "its_energy_eV": {"covered": {"r²SCAN+rVV10": -1.0, "RPBE": -1.16, "signs": "agree"}, "clean": {"rev-vdW-DF2": -0.26, "r²SCAN+rVV10": -0.31, "optB88-vdW": -0.25, "RPBE": -0.13}}, "rise_from_the_clean_face_eV": {"r²SCAN+rVV10": -0.69, "optB88-vdW": -0.56, "RPBE": -1.03, "signs": "agree"}, "in_rev-vdW-DF2": {"bonded": "H to 1 Si", "bonded_on_the_clean_face": "H to 1 Si and 1 Ti", "bonds_to_the_slab_Å": {"H1–Si(s)": [1.46]}, "bader_charge_e": -0.59, "work_function_eV": {"the_layer_alone": 6.15, "with_it": 5.63}, "wavenumbers_cm-1": "727 787 2302", "to_the_nearest_spectators_Å": ["H1–F(l) 2.53", "H1–F(l) 2.56", "H1–F(l) 2.56"], "structure_Å": "H1 0.00 0.00 2.15; Si(s) 0.34 -0.62 0.87; F(l) 1.40 -1.78 1.02; F(l) 0.90 0.42 -0.21; F(l) -0.94 -1.25 0.13"}, "doubts": ["Some of these results are doubtful; see the notes after them."], "notes_on_the_results": {"doubts": ["H*, with the layer, moves an atom of the slab by about 2.27 Å, so it doesn't simply lie on the face as that was cut.", "In rev-vdW-DF2 1 of 5 starts of H* didn't stay as they were. The lowest of those moved an atom of the surface by 2.5 Å, 0.01 eV below the given state, which may be short-lived."]}, "run_times": ["a search for a fragment's layers with the learned potential PET-MAD (102 atoms): 4,499 s on 16 vCPUs (AMD EPYC).", "anneals by molecular dynamics, and relaxations with a learned potential, and not DFT (93 atoms): 82 s on one shared H100.", "relaxations with a learned potential, and not DFT, 2 runs (93 to 94 atoms): 2 to 4 s each on one shared H100.", "rev-vdW-DF2 relaxation of a slab in our DFT code, 10 runs (93 to 94 atoms): 61 to 378 s each on 16 vCPUs (AMD EPYC, Intel Xeon).", "rev-vdW-DF2 single point on a slab in our DFT code, with a search for lower electronic states, 5 runs (93 to 94 atoms): 38 to 207 s each on 16 vCPUs (AMD EPYC, Intel Xeon).", "a search for a fragment's poses with the learned potential PET-MAD (73 atoms): 61 s on 16 vCPUs (AMD EPYC).", "a search for a fragment's poses among spectators with the learned potential PET-MAD (94 atoms): 793 s on 16 vCPUs (AMD EPYC).", "r²SCAN+rVV10 single point on a slab in our DFT code, with a search for lower electronic states, 3 runs (93 to 94 atoms): 137 to 150 s each on 16 vCPUs (AMD EPYC).", "optB88-vdW single point on a slab in our DFT code, with a search for lower electronic states, 3 runs (93 to 94 atoms): 36 to 51 s each on 16 vCPUs (AMD EPYC).", "RPBE single point on a slab in our DFT code, with a search for lower electronic states, 3 runs (93 to 94 atoms): 49 to 105 s each on 16 vCPUs (AMD EPYC, Intel Xeon).", "rev-vdW-DF2 force constants of an adsorbate by finite differences in our DFT code (94 atoms): 85 s on 16 vCPUs (AMD EPYC)."]}